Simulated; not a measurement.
{"formula": "ScNiRh4Ga2", "space_group": "P4/mmm", "property": "orbital make-up of the electronic states", "method": {"name": "r²SCAN, with Löwdin's projections of the states", "program": "our DFT code", "known_error": "In our tests on 61 crystals, our DFT code and VASP agreed within 0.05 eV on a centre and 1 point on a share nine times in ten, but another choice of orbitals often changes a share by 10 to 60% of itself, and typically moves a centre by 0.1 eV, or by 0.3 for an early metal's d and 0.7 for a metal's p."}, "notes": ["Our DFT code projects the states on free atoms' orbitals, made orthogonal by Löwdin's method, and our own script averages over energy, so counts and shares are approximate.", "A shell's centre is the mean energy of the middle 80% of its filled states, over all its element's atoms, and its marks are the means around their 10% and 90% points. Its count includes its share of the bonds, so a formally empty shell has one too.", "Energies are from the Fermi level, and states are counted down to −12 eV, or −17 for Sc 3d, Ga 4s and Ga 4p. A shell may have gaps between its marks, so its centre is a mean and needn't be a level. Weight in a distant band can pull a mark far out, and the centre too.", "Densities of states are of both spins, and are converged to about 5%, except beside narrow peaks and in dips. Those at the Fermi level are averaged over about 0.1 eV, so beside a steep edge they take in its tail.", "The rest of the states lies in shells that aren't named, such as most elements' outer s, or in no orbital, as between the atoms. Most metals' empty p shells aren't projected on, so their neighbours' counts and shares take in part of that weight.", "The d shell of Sc is wide enough to take in part of the neighbours' states, so its weight in the filled states and at the Fermi level can be too high.", "The remaining notes are on the crystal's structure and ground state.", "r²SCAN can give a metal moments that are too large, or that the real one lacks, and can choose the wrong order."], "structure": {"cell": {"a": 4.268, "c": 6.082}, "sites": [["Sc", "1a", 0, 0, 0], ["Ni", "1d", 0.5, 0.5, 0.5], ["Rh", "4i", 0, 0.5, 0.2639], ["Ga", "1b", 0, 0, 0.5], ["Ga", "1c", 0.5, 0.5, 0]], "relaxed_in": "r²SCAN", "starting_structure": "a calculated one from the Open Quantum Materials Database"}, "values": {"filled_shells": {"Sc 3d": {"electrons_per_atom": 1.8, "centre_eV": -2.92, "lower_mark_eV": -6.0, "upper_mark_eV": -0.9}, "Ni 3d": {"electrons_per_atom": 8.6, "centre_eV": -2.33, "lower_mark_eV": -4.3, "upper_mark_eV": -0.8}, "Rh 4d": {"electrons_per_atom": 8.4, "centre_eV": -2.77, "lower_mark_eV": -4.7, "upper_mark_eV": -1.1}, "Ga 4s": {"electrons_per_atom": 1.2, "centre_eV": -7.29, "lower_mark_eV": -8.7, "upper_mark_eV": -2.1}, "Ga 4p": {"electrons_per_atom": 2.2, "centre_eV": -3.78, "lower_mark_eV": -5.8, "upper_mark_eV": -1.1}}, "states_at_the_fermi_level_per_eV_per_atom": 0.26, "mean_states_per_eV_per_atom_in_ranges_from_the_fermi_level": {"−1.5 to 0 eV": 0.87, "−0.3 to 0 eV": 0.28, "0 to 0.3 eV": 0.61, "0 to 1.5 eV": 0.46}, "shares_at_the_fermi_level_percent": {"Rh 4d": 56, "Ni 3d": 29, "Ga 4p": 6, "Sc 3d": 5, "the rest": 3}, "states_at_the_fermi_level_per_eV_per_atom_of_its_element": {"Sc 3d": 0.1, "Ni 3d": 0.6, "Rh 4d": 0.29, "Ga 4s": 0.005, "Ga 4p": 0.065}}, "ground_state": {"method": "r²SCAN", "program": "our DFT code", "energy_above_hull_meV_per_atom": 0, "magnetic_order": "antiferromagnetic"}, "notes_on_the_results": {"notes": ["Within 1.5 eV of the Fermi level the density of states, per eV and atom and averaged over about 0.1 eV, is highest (1.59) at −1.45 eV. Within 1.5 eV of the Fermi level it is lowest (0.23) at −0.05 eV."]}, "run_times": {"this_property": ["Our DFT code, r²SCAN single point with density of states (16 atoms, 192 k-points, 1,350-point k-mesh for the density of states, spin-polarised): 40 s on 16 vCPUs (AMD EPYC)."]}}